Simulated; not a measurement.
{"material": "amorphous Nb₅₃La₄₇ oxide", "family": "optical oxide films and glasses", "design": {"base": "Nb", "second": "La", "second_percent": 47, "third": null, "third_percent": 0, "fourth": null, "fourth_percent": 0}, "nominal_atomic_percent": {"La": 15.51, "Nb": 17.49, "O": 67.0}, "method": "One cell of this glass, which learned potentials quenched from the melt and DFT then relaxed. One cell's values scatter about the glass's. Springs kept the hot anions from pairing. So fast a quench leaves more disorder than a real glass has, and the composition may really crystallise or unmix. VASP then calculated the cells in r²SCAN+rVV10 at one k-point, without spin. A cell counts as relaxed if no force is over 0.15 eV/Å. A learned potential proposes how the ions follow a strain or a field, and directions in which it slides are pinned. That can leave one cell's modulus a fifth too high. The moduli are Voigt's averages, an upper bound. Neighbours are counted within 1.32 times the cation's usual distance to its three nearest anions, and their means are over the cations. The mean bond length averages each kind of bond's median. The formation energy is from the elements' crystals and molecules, whose runs had their own cutoff and k-meshes, with no correction. The electrons' responses are plain r²SCAN's. The spectrum is of independent electrons on a finer mesh, with the empty bands raised by HSE06's shift. Tauc's line is fitted where α is 30,000 to 200,000 per cm, and no gap is given where it ends well below the cells' lowest transitions. The index is at 633 nm, from ε∞ in a finite field, with that spectrum's dispersion.", "check_against_measurements": {"summary": "Against measurements on dense films and bulk glasses of oxides and oxynitrides, this method's mean error, and its root-mean-square error in a change, were: density 1% low and 5% (45 cases); Young's modulus 18% low and 21% (29 cases); index 1% high and 3% (34 cases); dielectric constant κ 3% low and 37% (76 cases); Tauc gap 13% low and 23% (31 cases, and 1 with no value). Over amorphous materials of all sorts, they were 1% high and 2% for 50 bond lengths, and 1% high and 13% for 53 coordination numbers. No formation energy or thermal conductivity was compared.", "properties": {"density": {"bar": "met", "least_change_taken_as_resolved": "12%"}, "Young's modulus": {"bar": "missed, with an error in a change of 21% (23% among films), against a bar of 11% and 64% for predicting no change", "least_change_taken_as_resolved": "26%"}, "refractive index": {"bar": "missed, with an error in a change of 4.1% among films, against a bar of 3.5% and 19% for predicting no change", "least_change_taken_as_resolved": "7%"}, "dielectric constant κ": {"bar": "missed, with an error in a change of 37% (45% among films), against a bar of 15% and 90% for predicting no change", "least_change_taken_as_resolved": "57%"}, "Tauc gap": {"bar": "missed, with an error in a change of 23%, against a bar of 9% and 39% for predicting no change", "least_change_taken_as_resolved": "26%"}, "mean bond length": {"bar": "missed, with an error in a change of 2.7% among films, against a bar of 2% and 22% for predicting no change", "least_change_taken_as_resolved": "4%"}, "mean coordination number": {"bar": "missed, with an error in a change of 13% (15% among films), against a bar of 10% and 69% for predicting no change", "least_change_taken_as_resolved": "17%"}}}, "known_limit": "In the comparison with measurements, five of nine films with much La or Zr had a calculated κ of 1.6 to 1.8 times the measured one, though two of LaLuO₃ had a third too little. So a rise in κ that comes from adding either may not be real.", "atoms_in_the_cell": {"La": 16, "Nb": 18, "O": 69}, "density_g_per_cm3": 4.955, "youngs_modulus_gpa": 60.343, "mean_coordination": 6.206, "mean_bond_length_angstrom": 2.246, "formation_energy_ev_per_atom": -3.293, "static_dielectric_constant": 18.328, "refractive_index": 1.996, "tauc_gap_ev": 4.838, "bulk_modulus_gpa": 56.735, "shear_modulus_gpa": 22.81, "electronic_dielectric_constant": 3.839, "hse06_gap_between_levels_at_gamma_ev": 4.906, "failures": [], "structure_from_the_learned_potential": {"cubic_cell_side_angstrom": 11.988, "positions_angstrom": {"La": [[1.783, 8.005, 1.466], [4.525, 4.57, 3.712], [7.622, 4.77, 1.462], [5.097, 6.962, 7.064], [6.455, 8.866, 0.084], [4.576, 3.034, 7.157], [8.268, 2.766, 9.067], [0.927, 0.508, 8.539], [11.496, 8.416, 10.008], [0.915, 10.916, 4.99], [4.368, 5.553, 11.349], [5.597, 0.33, 10.014], [0.722, 2.822, 4.141], [6.864, 11.76, 6.018], [6.763, 0.109, 2.27], [11.39, 4.565, 9.582]], "Nb": [[10.58, 6.46, 0.709], [10.334, 10.485, 7.518], [3.416, 10.556, 7.446], [7.886, 9.294, 8.869], [10.359, 1.852, 6.545], [0.548, 6.19, 6.444], [1.366, 4.586, 1.197], [7.83, 2.658, 4.884], [3.495, 9.222, 10.26], [7.552, 6.002, 10.186], [4.411, 2.242, 0.859], [9.083, 11.592, 11.311], [2.71, 2.803, 10.101], [3.706, 1.126, 3.723], [8.804, 5.674, 6.794], [10.287, 2.643, 0.645], [2.498, 7.912, 4.829], [5.214, 8.085, 3.095]], "O": [[4.637, 8.274, 4.952], [3.733, 8.799, 8.34], [5.251, 4.019, 1.0], [6.124, 2.171, 8.694], [8.895, 5.456, 8.685], [3.484, 4.334, 9.401], [0.073, 10.163, 8.24], [2.307, 3.866, 2.775], [5.108, 2.224, 2.839], [4.578, 10.362, 11.245], [6.417, 9.452, 2.66], [10.575, 0.381, 8.015], [1.844, 9.216, 3.522], [8.337, 10.815, 7.675], [2.772, 10.956, 9.206], [1.819, 0.674, 3.85], [10.62, 10.572, 5.731], [0.571, 7.533, 5.07], [7.23, 3.906, 3.697], [4.599, 7.796, 10.679], [5.068, 11.401, 7.48], [10.392, 0.606, 0.178], [0.547, 4.773, 11.508], [7.083, 10.353, 10.207], [10.156, 2.929, 10.786], [8.665, 2.379, 1.438], [2.612, 9.515, 6.014], [3.434, 2.544, 4.953], [11.599, 8.092, 0.401], [7.501, 6.791, 6.322], [0.225, 5.965, 1.938], [9.936, 10.324, 10.244], [7.879, 0.886, 4.075], [10.494, 3.175, 7.797], [4.917, 11.805, 4.228], [6.51, 8.728, 7.898], [8.032, 7.91, 10.263], [2.858, 3.457, 0.059], [10.502, 6.052, 6.134], [2.655, 5.977, 0.834], [2.516, 6.702, 6.401], [3.174, 6.798, 3.482], [3.093, 1.758, 8.572], [8.075, 0.825, 10.341], [10.314, 6.402, 10.806], [6.595, 6.405, 11.854], [8.993, 6.985, 1.375], [3.84, 1.502, 11.027], [8.027, 10.872, 0.695], [6.222, 2.086, 5.698], [6.079, 5.781, 9.134], [9.96, 2.662, 4.851], [1.866, 8.768, 11.013], [8.516, 1.365, 6.673], [0.892, 2.545, 9.831], [4.276, 8.35, 1.508], [3.333, 0.969, 1.774], [5.916, 1.208, 0.397], [2.235, 11.852, 6.756], [0.087, 1.269, 6.002], [0.809, 4.458, 5.936], [0.274, 6.484, 8.288], [9.717, 8.71, 8.158], [4.89, 4.969, 5.941], [9.96, 4.586, 0.964], [7.79, 4.311, 10.919], [6.003, 6.445, 2.867], [11.939, 2.969, 1.693], [8.107, 3.989, 6.418]]}}, "structure_relaxed_by_dft": {"cubic_cell_side_angstrom": 11.877, "positions_angstrom": {"La": [[1.726, 7.932, 1.486], [4.528, 4.539, 3.734], [7.476, 4.776, 1.497], [4.988, 6.976, 7.129], [6.402, 8.843, 0.007], [4.625, 2.998, 7.045], [8.172, 2.742, 8.95], [0.652, 0.193, 9.436], [11.035, 8.202, 9.983], [0.821, 10.847, 4.993], [4.398, 5.627, 11.175], [5.453, 0.349, 9.894], [0.753, 2.853, 4.104], [6.704, 11.489, 5.931], [6.797, 0.05, 2.142], [11.305, 4.524, 9.416]], "Nb": [[10.573, 6.064, 0.819], [10.228, 10.389, 7.597], [3.206, 10.691, 7.48], [7.628, 9.238, 8.608], [10.327, 1.761, 6.499], [0.48, 6.319, 6.367], [1.447, 4.449, 1.128], [7.815, 2.52, 4.843], [3.403, 9.287, 10.292], [7.676, 5.95, 10.164], [4.377, 2.29, 0.834], [9.188, 11.672, 11.265], [2.749, 2.822, 9.851], [3.734, 1.089, 3.658], [8.706, 5.567, 6.699], [10.462, 2.489, 0.472], [2.588, 8.015, 4.817], [5.173, 7.965, 3.005]], "O": [[4.66, 8.233, 4.877], [3.523, 8.944, 8.3], [5.133, 4.098, 1.035], [6.021, 2.266, 8.759], [8.906, 5.335, 8.577], [3.495, 4.413, 9.229], [11.839, 9.913, 8.5], [2.385, 3.9, 2.702], [5.102, 2.214, 2.765], [4.493, 10.296, 11.42], [6.333, 9.363, 2.516], [10.644, 0.425, 8.032], [1.846, 9.199, 3.451], [8.272, 10.847, 7.737], [2.901, 11.066, 9.423], [1.887, 0.626, 3.833], [10.492, 10.477, 5.816], [0.577, 7.811, 5.183], [7.189, 3.734, 3.617], [4.562, 7.799, 10.387], [4.827, 11.628, 7.329], [11.007, 0.525, 11.393], [0.057, 4.626, 11.641], [6.643, 10.163, 9.883], [10.049, 2.889, 10.565], [9.078, 1.352, 1.015], [2.801, 9.736, 5.848], [3.436, 2.524, 4.888], [11.416, 7.734, 0.406], [7.42, 6.74, 6.376], [0.26, 5.73, 2.078], [9.742, 10.27, 10.14], [7.845, 0.762, 4.008], [10.452, 3.2, 7.623], [4.956, 11.625, 4.066], [6.356, 8.98, 7.343], [7.988, 7.929, 10.048], [2.81, 3.512, 11.849], [10.397, 6.041, 6.02], [2.441, 5.976, 0.524], [2.526, 6.85, 6.369], [3.167, 6.825, 3.438], [3.098, 1.776, 8.39], [8.036, 0.728, 10.189], [9.876, 6.103, 10.832], [6.649, 6.444, 11.783], [9.069, 6.579, 1.667], [3.741, 1.534, 10.927], [8.086, 10.694, 0.582], [6.176, 1.92, 5.66], [6.21, 5.837, 9.05], [9.815, 2.712, 4.833], [1.764, 8.856, 11.038], [8.497, 1.27, 6.596], [0.899, 2.615, 9.769], [4.286, 8.033, 1.354], [3.255, 1.052, 1.725], [5.903, 1.305, 0.342], [1.641, 11.631, 7.155], [11.868, 1.225, 5.585], [0.895, 4.643, 5.75], [0.206, 6.511, 8.246], [9.505, 8.614, 8.007], [4.823, 5.022, 5.939], [9.735, 4.096, 1.197], [7.646, 4.225, 10.88], [6.044, 6.354, 2.926], [0.191, 2.727, 1.592], [7.889, 3.909, 6.391]]}}, "run_times": ["melt and quench on the learned potential PET-MAD-S 1.6 (with VASP's single points, to correct its pressure), 6 runs (97 to 103 atoms): 6,158 to 10,362 s each on 4 vCPUs (AMD EPYC, Intel Xeon).", "r²SCAN+rVV10 relaxation in VASP, 6 runs (97 to 103 atoms): 708 to 4,243 s each on 16 vCPUs (AMD EPYC, Intel Xeon).", "r²SCAN response to a field in VASP, 4 runs (97 to 103 atoms): 2,148 to 6,552 s each on 16 vCPUs (AMD EPYC, Intel Xeon).", "r²SCAN+rVV10 force constants in VASP, 4 runs (97 to 103 atoms): 773 to 2,411 s each on 16 vCPUs (AMD EPYC, Intel Xeon).", "r²SCAN+rVV10 elastic constants in VASP, 6 runs (97 to 103 atoms): 1,531 to 2,876 s each on 16 vCPUs (AMD EPYC, Intel Xeon).", "HSE06 levels in VASP, 4 runs (97 to 103 atoms): 350 to 638 s each on 16 vCPUs (AMD EPYC).", "r²SCAN optical spectrum in VASP, 4 runs (97 to 103 atoms): 831 to 1,897 s each on 16 vCPUs (AMD EPYC, Intel Xeon).", "r²SCAN response to a field in VASP (again, by damped steps, as the Born charges had missed their sum rule) (103 atoms): 3,616 s on 16 vCPUs (Intel Xeon)."]}